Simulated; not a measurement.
{"formula": "MgAl2O4", "space_group": "Pnma", "property": "point defect", "of": {"defect": "Al on Mg's site"}, "method": {"name": "r²SCAN supercell at one k-point, searched from several starting structures in PBEsol, corrected for its size, and set against HSE06's band edges", "program": "VASP 6.6.1, with our DFT code for the band edges and the permittivity, and pydefect 0.10.1 for the correction", "known_error": "This sort of defect wasn't checked systematically, but donors' levels deeper than 0.1 eV were 0.4 eV from measured ones on average, and anion vacancies' 0.6 eV; formation energies were 0.5 eV off for Schottky and Frenkel pairs, nearly all in halides, and a like calculation of neutral oxygen vacancies was 0.8 eV off."}, "notes": ["Charges from +1 to −1 were calculated, in a supercell of 112 atoms whose images lie 10.3 Å apart. There, at one mean-value k-point, away from Γ, VASP relaxed eleven defect structures with PBEsol, and then, with r²SCAN, the best at each charge that the defect held. A relaxation stops, often at its first step in the second functional, once it is predicted to gain under 4 meV more in the first or 8 meV in the second, and that gain is counted. One that runs out of steps may have up to 50 meV left. The size correction (after Kumagai and Oba) uses a static permittivity of 12 to 20 by axis.", "The remaining notes are on the crystal's structure and ground state.", "The measured crystal that matches it was made under high pressure, and may be only metastable at normal pressure.", "A real form can lie above another if it is made at high pressure or temperature. DFT can also misrank two forms, as r²SCAN puts rutile above anatase, and hcp Co above bcc.", "The gap in r²SCAN is typically 20 to 30% too narrow, by our tests."], "caution": "Some of these results are doubtful; see the notes after them.", "structure": {"cell": {"a": 8.661, "b": 2.784, "c": 9.932}, "sites": [["Mg", "4c", 0.2451, 0.25, 0.1524], ["Al", "4c", 0.0585, 0.25, 0.3834], ["Al", "4c", 0.0868, 0.25, 0.8967], ["O", "4c", 0.0883, 0.25, 0.5706], ["O", "4c", 0.2992, 0.25, 0.8315], ["O", "4c", 0.3799, 0.25, 0.5292], ["O", "4c", 0.4638, 0.25, 0.2838]], "relaxed_in": "r²SCAN", "starting_structure": "a measured one from the Crystallography Open Database"}, "values": {"host_band_gap_eV": 7.13, "stable_charges": [1, 0, -1], "transition_levels": [{"charges": "+1/0", "above_valence_band_eV": 5.83, "below_conduction_band_eV": 1.3}, {"charges": "0/-1", "above_valence_band_eV": 6.28, "below_conduction_band_eV": 0.86}], "formation_energy_with_fermi_level_at_valence_band_top_eV": {"+1": -2.69, "0": 3.15, "-1": 9.43}, "formation_energy_with_fermi_level_in_mid_gap_eV": 0.88, "growth_for_these_energies": {"favours_the_defect": "most", "chemical_potentials_from_elements_at_0_K_eV": {"Al": 0.0, "Mg": -0.43}, "in_equilibrium_with": ["the phases into which the crystal would decompose, in its place", "elemental Al", "solid MgO from the Materials Project", "solid Mg₃Al₁₄O₂₄ from the Materials Project"]}, "opposite_growth": {"chemical_potentials_from_elements_at_0_K_eV": {"Al": -6.62, "Mg": -4.85}, "in_equilibrium_with": ["the phases into which the crystal would decompose, in its place", "O₂ gas at 1000 K and 1 bar", "solid MgO from the Materials Project", "solid Mg₃Al₁₄O₂₄ from the Materials Project"], "adds_to_formation_energy_eV": 2.21}, "unpaired_electrons": {"+1": 0, "0": 1, "-1": 0}, "capture_of_a_carrier": {"charge_before": 0, "captures": "hole", "zero_phonon_line_eV": 5.83, "relaxation_energy_eV": 1.67, "mean_phonon_energy_meV": 75, "huang_rhys_factor": 22.3, "classical_barrier_to_nonradiative_capture_eV": 2.59, "emission_peak_if_radiative_eV": 4.16, "emission_width_at_300_K_eV": 0.88}}, "ground_state": {"method": "r²SCAN", "program": "our DFT code", "energy_above_hull_meV_per_atom": 90, "magnetic_order": "none"}, "notes_on_the_results": {"notes": ["Aligned by the mean electrostatic potential, HSE06's valence-band top lies 0.88 eV below r²SCAN's, and its conduction-band bottom 0.03 eV above r²SCAN's, whose gap is 6.23 eV with the supercell's settings. Unless it is said below, a deep level stays put while those edges move, so its depth changes by that edge's shift.", "At a charge of +1, it has 7 O at 1.98 to 2.29 Å, where Mg had 8 O at 2.15 to 2.52 Å (of which 1 O is now 2.75 Å away). At a charge of 0, with one unpaired electron and 47% of the atoms' spin on one Al, it has 4 O at 1.94 Å, where Mg had 8 O at 2.15 to 2.52 Å (of which 4 O are now 2.67 to 2.86 Å away), and lies 0.5 Å off the site. At a charge of −1, it has 4 O at 1.90 to 1.96 Å, where Mg had 8 O at 2.15 to 2.52 Å (of which 4 O are now 2.80 to 3.09 Å away), and lies 0.6 Å off the site, and one Al atom has moved 1.0 Å towards the defect's site.", "These energies put the crystal 49 meV per atom above its competing phases of other formulas, so it is taken as level with them, which narrows the chemical potentials' range or fixes them.", "At a charge of 0 the defect can capture a hole from the valence-band top, which frees 5.83 eV. The atoms then move, by 3.3 amu^½ Å in mass-weighted distance, and give 1.67 eV to phonons, so the emission peaks at 4.16 eV. Of that relaxation, 0.53 eV is the correction for the cell's size, mostly for the ions' polarisation beyond it. The motion and its forces are only those within the cell. By the forces that set off that motion, the phonons' mean energy is 75 meV, and so the Huang–Rhys factor is 22. That makes the band 0.83 eV wide at half its height in the cold, and 0.88 eV at 300 K. The two states' parabolas cross 2.6 eV up, which is the classical barrier to capture without light. Any error in HSE06's gap passes into these energies. Stiff modes rule the phonons' mean energy, so the Huang–Rhys factor is a lower bound. The hole is taken from its band's edge, though by this method it first traps itself in this crystal, by 1.00 eV, which would lower the zero-phonon line by as much. In our tests in GaN, this method's emission peaks were 0.15 to 0.9 eV too low.", "O₂ is taken as no richer than at 1000 K and 1 bar, and all else is at 0 K. With the Fermi level less than 2.69 eV above the valence-band top its energy is below zero, so it would form until it had pushed the Fermi level back.", "Only the nearest neighbours are listed, so longer bonds may be left out. HSE06 often makes so wide a gap too narrow, by a few tenths of an eV or, in the widest, by over 2 eV, so levels may lie further from one edge or both than is given, and one just inside the true gap may be missed. The edges' error also passes into the formation energies of charged states, and of those with a shallow or localised carrier.", "The remaining notes are on the crystal's structure and ground state.", "The crystal lies 90 meV per atom above another structure of this formula, a measured one (COD 9005807) in space group Fd-3m."]}, "run_times": {"this_property": ["Our DFT code, r²SCAN single point (28 atoms, 40 k-points): 9 s on 4 vCPUs (AMD EPYC).", "Our DFT code, HSE06 single point (28 atoms, 24 k-points): 32 s on 16 vCPUs (AMD EPYC).", "Our DFT code, r²SCAN single point with band energies (28 atoms, 108 k-points, bands at 4 k-points): 39 s on 4 vCPUs (Intel Xeon).", "Our DFT code, r²SCAN DFPT Γ-point phonons, permittivity and Born charges with their ground state (28 atoms, 40 k-points, further k-points of its own for the field's response): 45 s on 16 vCPUs (AMD EPYC).", "pydefect, finite-size charge corrections, 12 runs: 2 to 3 s each on 4 vCPUs, summing to 26 s.", "Its runs, timed or not, include those on the perfect crystal, and any on an element, but not those behind its hull of competing phases."]}}